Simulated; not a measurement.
{"formula": "K3GdF6", "space_group": "P2_1/c", "property": "relaxed structure and ground state", "method": {"name": "vdW-DF-cx", "program": "VASP 6.6.1", "in_general": "The crystal is relaxed with density functional theory in VASP, a plane-wave PAW code, using vdW-DF-cx, a nonlocal van der Waals functional, with spin. DFT starts from a learned potential's guess (PET-MAD or PET-OMat) where that lies near the starting structure, and from the starting structure too where the guess goes far. A few collinear magnetic orders are tried wherever a moment survives, and the relaxation keeps the starting symmetry unless such an order lowers it. All this is at 0 K, for perfectly ordered crystals, without zero-point energy, spin–orbit coupling or a Hubbard U. VASP gives the energies, forces and stresses, and our own optimiser moves the atoms and the cell, with the stress corrected for the finite cutoff."}, "caution": "Some of these results are doubtful; see the notes after them.", "structure": {"cell": {"a": 6.365, "b": 6.641, "c": 11.019, "beta": 124.31}, "sites": [["K", "2a", 0, 0, 0], ["K", "4e", 0.2255, 0.0554, 0.7445], ["Gd", "2d", 0.5, 0, 0.5], ["F", "4e", 0.1637, 0.1783, 0.4464], ["F", "4e", 0.2541, 0.7268, 0.4245], ["F", "4e", 0.3961, 0.0628, 0.2741]], "relaxed_in": "vdW-DF-cx", "starting_structure": "a calculated one from the Materials Project", "before_relaxation": {"space_group": "P2_1/c", "cell": {"a": 6.321, "b": 6.611, "c": 10.834, "beta": 124}, "sites": [["K", "2a", 0, 0, 0], ["K", "4e", 0.2217, 0.0571, 0.7424], ["Gd", "2d", 0.5, 0, 0.5], ["F", "4e", 0.1635, 0.1791, 0.448], ["F", "4e", 0.2471, 0.7288, 0.4207], ["F", "4e", 0.3966, 0.0674, 0.2717]]}}, "values": {"volume_Å3_per_atom": 19.24, "density_g_per_cm3": 3.35, "formation_energy_eV_per_atom": -3.37, "band_gap_eV": 4.61, "least_direct_gap_eV": 5.43, "magnetic_order": "ferromagnetic", "net_spin_moment_μB_per_formula_unit": 7.0, "largest_atomic_spin_moment_μB": 6.78}, "notes_on_the_results": {"notes": ["Relaxed K₃GdF₆: space group P2_1/c, 20 atoms in the primitive cell, 19.24 Å³ per atom, 3.35 g/cm³", "Neighbours: K1 has 6 F (2 at 2.59 and 4 at 2.66 Å) [KF₆ octahedron, angles 83 to 97°]. K2 has 8 F at 2.65 to 3.46 Å [1 more F at 3.92 Å]. Gd has 6 F (4 at 2.22 and 2 at 2.23 Å) [GdF₆ octahedron]. F1 has 1 Gd at 2.22 Å and 4 K (2 at 2.59 to 2.66 and 2 at 3.04 to 3.19 Å). F2 has 1 Gd at 2.23 Å and 4 K (2 at 2.66, 1 at 2.91 and 1 at 3.46 Å). F3 has 1 Gd at 2.22 Å and 3 K (1 at 2.65, 1 at 2.66 and 1 at 2.70 Å). The shortest K–K distance is 3.70 Å and K–Gd 3.76 Å.", "Formation energy: −3.370 eV per atom, from bcc K (space group Im-3m), hcp Gd (space group P6_3/mmc, antiferromagnetic in vdW-DF-cx, unlike the real metal) and F₂ molecules.", "Magnetism: undecided, since the lowest states are too close to rank with confidence. One has opposed spins and no net moment, and the results here are for another, which is ferromagnetic, with a net moment of 7.00 μB per formula unit (μ₀M = 0.424 T). The moments within atomic spheres, whose radii are about 0.4 of each atom's shortest bond and so grow with it, are Gd 6.78 μB.", "No state is clearly lower than this one, of those found from eight collinear starts. On the structure relaxed from parallel spins, rougher runs with fewer k-points give the states these energies in meV per Gd, by the share of Gd–Gd pairs that are opposed: all at 6.37 Å, all at 6.43 Å and none at 6.64 Å, −5.8; all at 6.37 Å, none at 6.43 Å and none at 6.64 Å, −5.8; all at 6.37 Å, half at 6.43 Å and all at 6.64 Å, −1.7; none at 6.37 Å, half at 6.43 Å and none at 6.64 Å, −0.2; parallel, 0. With each relaxed and with the full k-points, the lowest of them lies 0.3 meV per Gd below this state, which is too little to count. The list leaves out further states, from 0.0 up.", "Band gap (vdW-DF-cx): 4.61 eV, from the top of the valence bands at Γ in the majority spin to the bottom of the conduction bands at the zone-boundary point k = (0.5, 0, 0) in the other. The least direct gap within one spin is 5.43 eV, at the zone-boundary point k = (0.5, 0, 0). Here k is in the reciprocal axes of the conventional cell."]}, "run_times": {"this_calculation": ["VASP, vdW-DF-cx single point, 16 runs (spin-polarised): from 85 s (20 atoms, 12 k-points, light settings) to 18 min (40 atoms, 32 k-points) on 32 vCPUs, summing to 83 min.", "The learned potential PET-OMat, finite-difference Hessian to precondition DFT's relaxation (20 atoms): 11 s on 4 vCPUs (AMD EPYC).", "VASP, vdW-DF-cx relaxation (20 atoms, 18 k-points, spin-polarised, 3 steps): 8.3 min on 32 vCPUs (Intel Xeon).", "VASP, vdW-DF-cx single point with band energies (20 atoms, 64 k-points, bands at 115 k-points, spin-polarised): 21 min on 32 vCPUs (AMD EPYC).", "Together these used 60 vCPU-hours."]}}